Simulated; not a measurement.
{"formula": "Sc3Co7Ga2", "space_group": "R-3m", "property": "plasma frequency and Fermi velocity", "method": {"name": "r²SCAN", "program": "The DFT code and BoltzTraP2 26.3.1", "known_error": "In our tests on 28 metals, its plasma frequencies missed the measured ones by 13% in the median and were mostly too high, most of all in the magnets Fe and FeSn, at 1.7 and 2.6 times the measured."}, "notes": ["BoltzTraP2 interpolated the bands from 1456 irreducible k-points. The sums over the Fermi surface are at 300 K, without spin–orbit coupling. The plasma frequency is Drude's, unscreened. All electrons are taken to have one mean free path λ, which isn't calculated. Correlations that make electrons heavier are left out.", "These are the figures of the magnetic order that is given, and can change much with that order.", "The remaining notes are on the crystal's structure and ground state.", "r²SCAN puts the magnetic metals Cr, Fe and Co too low in energy beside many of their compounds, so one that has been made can seem unstable, most of all where that element is among its competing phases.", "r²SCAN can give a metal moments that are too large, or that the real one lacks, and can choose the wrong order."], "values": {"plasma_frequency_eV": 1.9, "rms_fermi_velocity_1e5_m_per_s": 1.67, "resistivity_times_mean_free_path_1e-16_ohm_m2": 25.7, "lowest_plasma_frequency_eV": 1.77, "highest_plasma_frequency_eV": 2.13, "resistivity_times_mean_free_path_along_best_axis_1e-16_ohm_m2": 25.5, "resistivity_times_mean_free_path_along_worst_axis_1e-16_ohm_m2": 26.2}, "structure": {"cell": {"a": 4.98, "c": 23.127}, "sites": [["Sc", "3a", 0, 0, 0], ["Sc", "6c", 0, 0, 0.1406], ["Co", "3b", 0, 0, 0.5], ["Co", "18h", 0.1655, 0.8345, 0.2481], ["Ga", "6c", 0, 0, 0.333]], "relaxed_in": "r²SCAN", "starting_structure": "a calculated one from the Alexandria database"}, "ground_state": {"method": "r²SCAN", "program": "dft", "energy_above_hull_meV_per_atom": 40, "magnetic_order": "antiferromagnetic"}, "notes_on_the_results": {"notes": ["The plasma frequency is 1.77 eV in the ab plane and 2.13 along c, with a root mean square of 1.90. On their own k-mesh, these sums have 0.68 states per eV and atom at the Fermi level.", "The resistivity times λ is 25.5 × 10⁻¹⁶ Ω m² in the ab plane and 26.2 along c, with a harmonic mean of 25.7."]}, "run_times": {"this_property": ["r²SCAN single point with band energies, 19 runs (24 atoms, 392 k-points, spin-polarised): from 44 s (bands at 30 k-points) to 2.0 min (bands at 160 k-points) on 16 vCPUs, summing to 27 min.", "BoltzTraP2, band interpolation and Boltzmann transport, 5 runs (24 atoms, 28 bands): from 6 s (198 irreducible k-points) to 23 s (1,456 irreducible k-points) on 4 vCPUs, summing to 51 s.", "Together these used 7.2 vCPU-hours."]}}